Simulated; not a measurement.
{"series": "Adatoms on bare β-Si₃N₄(0001)", "what_changes": "the adatom", "about": "These values are gathered from the members' own records, and the series may have further members that aren't given here. A pair of members is compared in the methods that have both. The methods disagree on it if two put it in opposite orders, each by more than any stated margin, and it's otherwise too close to tell if one is within that margin. Signs are counted likewise. A percentage is null where the mean size is within the margin. Agreement between methods doesn't show that they're right.", "quantities": [{"quantity": "barrier for hopping, in the easiest direction, in eV", "methods_and_checks": ["Plane-wave PAW in the DFT code. Sites and paths were searched on a learned potential that was corrected to each member's first method, and were converged in every semilocal one, while any hybrid's values are single points. A barrier for hopping is the highest saddle on the lowest route that was found from the adatom's lowest site to a copy of it, less that site's energy. On flat faces, mostly of metals, r²SCAN+rVV10's barriers have a median error of 26% against 87 measurements, which misses our mark of 20%. Only 9 of them weren't on metals."], "members": [{"member": "H", "r²SCAN+rVV10": 2.266, "rev-vdW-DF2": 2.179, "PBEsol": 2.148, "HSE06": 2.367}, {"member": "O", "r²SCAN+rVV10": 1.403, "rev-vdW-DF2": 1.373, "PBEsol": 1.426, "HSE06": 1.373}, {"member": "Na", "note": "Its own record lists a doubt.", "r²SCAN+rVV10": 0.771, "rev-vdW-DF2": 0.746, "PBEsol": 0.721, "HSE06": 0.705}, {"member": "Mg", "note": "Its own record lists a doubt, and the adatom is only metastable on the surface. A rearranged structure has an adsorption energy of -3.83 eV in r²SCAN+rVV10.", "PBEsol": 2.001}, {"member": "Al", "note": "Its own record lists a doubt.", "r²SCAN+rVV10": 1.623, "rev-vdW-DF2": 1.369, "PBEsol": 1.56, "HSE06": 1.737}, {"member": "P", "note": "Its own record lists a doubt.", "r²SCAN+rVV10": 1.747, "rev-vdW-DF2": 1.954, "HSE06": 1.969}, {"member": "Ti", "note": "Its own record lists a doubt, and the adatom is only metastable on the surface.", "r²SCAN+rVV10": 2.568, "rev-vdW-DF2": 2.52, "PBEsol": 3.1, "HSE06": 2.335}, {"member": "Mn", "note": "Its own record lists a doubt.", "r²SCAN+rVV10": 1.549, "rev-vdW-DF2": 1.347, "PBEsol": 1.625, "HSE06": 1.54}, {"member": "Fe", "r²SCAN+rVV10": 1.677, "rev-vdW-DF2": 1.698, "PBEsol": 1.699, "HSE06": 1.513}, {"member": "Co", "note": "Its own record lists a doubt, and the adatom is only metastable on the surface.", "r²SCAN+rVV10": 1.243, "rev-vdW-DF2": 1.479, "PBEsol": 1.71, "HSE06": 1.087}, {"member": "Ni", "note": "Its own record lists a doubt.", "r²SCAN+rVV10": 1.362, "rev-vdW-DF2": 1.551, "PBEsol": 1.774, "HSE06": 1.09}, {"member": "Cu", "r²SCAN+rVV10": 0.713, "rev-vdW-DF2": 0.552, "PBEsol": 0.723, "HSE06": 0.562}, {"member": "Ga", "note": "Its own record lists a doubt, and the adatom is only metastable on the surface. A rearranged structure has an adsorption energy of -3.51 eV in r²SCAN+rVV10.", "r²SCAN+rVV10": 0.62, "rev-vdW-DF2": 0.427, "PBEsol": 0.522, "HSE06": 0.814}, {"member": "Zr", "note": "Its own record lists a doubt.", "r²SCAN+rVV10": 2.876, "rev-vdW-DF2": 2.791, "PBEsol": 3.164, "HSE06": 3.088}, {"member": "Mo", "note": "Its own record lists a doubt."}, {"member": "Ru", "note": "Its own record lists a doubt.", "r²SCAN+rVV10": 2.339, "rev-vdW-DF2": 2.181, "PBEsol": 2.361, "HSE06": 2.345}, {"member": "Rh", "r²SCAN+rVV10": 2.094, "rev-vdW-DF2": 2.172, "PBEsol": 2.365, "HSE06": 1.936}, {"member": "Pd", "r²SCAN+rVV10": 2.177, "rev-vdW-DF2": 2.003, "PBEsol": 2.266, "HSE06": 1.99}, {"member": "Ag", "note": "Its own record lists a doubt.", "PBEsol": 0.873}, {"member": "In", "note": "Its own record lists a doubt, and the adatom is only metastable on the surface.", "r²SCAN+rVV10": 0.485, "rev-vdW-DF2": 0.431, "PBEsol": 0.427, "HSE06": 0.693}, {"member": "Sn", "note": "Its own record lists a doubt.", "r²SCAN+rVV10": 0.732, "rev-vdW-DF2": 0.812, "PBEsol": 0.853, "HSE06": 0.959}, {"member": "Sb", "r²SCAN+rVV10": 1.557, "rev-vdW-DF2": 1.402, "PBEsol": 1.582, "HSE06": 1.717}, {"member": "Ta", "r²SCAN+rVV10": 3.182, "rev-vdW-DF2": 3.216, "PBEsol": 3.627, "HSE06": 3.305}, {"member": "Re", "note": "Its own record lists a doubt, and the adatom is only metastable on the surface. A rearranged structure has an adsorption energy of -6.40 eV in r²SCAN+rVV10."}, {"member": "Os", "r²SCAN+rVV10": 2.941, "rev-vdW-DF2": 2.916, "PBEsol": 3.244, "HSE06": 2.866}, {"member": "Ir", "r²SCAN+rVV10": 2.687, "rev-vdW-DF2": 2.622, "PBEsol": 2.929, "HSE06": 2.516}, {"member": "Pt", "r²SCAN+rVV10": 2.29, "rev-vdW-DF2": 2.208, "PBEsol": 2.505, "HSE06": 2.031}, {"member": "Au", "r²SCAN+rVV10": 1.615, "rev-vdW-DF2": 1.451, "PBEsol": 1.777, "HSE06": 1.542}]}, {"quantity": "adsorption energy, in eV", "methods_and_checks": ["Plane-wave PAW in the DFT code. Sites and paths were searched on a learned potential that was corrected to each member's first method, and were converged in every semilocal one, while any hybrid's values are single points. An adsorption energy is from the clean slab and the free atom, and is negative where the atom binds. Against 26 measured adsorption energies of metal atoms, nearly all on metals, r²SCAN+rVV10's median error is 26% (0.53 eV; always guessing the measured median gives 15%), and it binds too strongly in 21. That misses our mark of 10%."], "members": [{"member": "H", "r²SCAN+rVV10": -3.401, "rev-vdW-DF2": -3.332, "PBEsol": -3.3, "HSE06+D3(BJ)": -3.344}, {"member": "B", "note": "Its own record lists a doubt, and the adatom is only metastable on the surface. A rearranged structure has an adsorption energy of -8.21 eV in r²SCAN+rVV10.", "r²SCAN+rVV10": -6.832, "rev-vdW-DF2": -6.692, "PBEsol": -7.143, "HSE06+D3(BJ)": -6.939}, {"member": "C", "note": "Its own record lists a doubt, and the adatom is only metastable on the surface. A rearranged structure has an adsorption energy of -7.24 eV in r²SCAN+rVV10.", "r²SCAN+rVV10": -6.771, "rev-vdW-DF2": -7.289, "PBEsol": -7.788, "HSE06+D3(BJ)": -6.833}, {"member": "N", "note": "Its own record lists a doubt.", "r²SCAN+rVV10": -3.555, "rev-vdW-DF2": -4.079, "PBEsol": -4.406, "HSE06+D3(BJ)": -3.521}, {"member": "O", "r²SCAN+rVV10": -3.885, "rev-vdW-DF2": -4.153, "PBEsol": -4.464, "HSE06+D3(BJ)": -3.68}, {"member": "Na", "note": "Its own record lists a doubt.", "r²SCAN+rVV10": -3.058, "rev-vdW-DF2": -2.761, "PBEsol": -2.767, "HSE06+D3(BJ)": -3.016}, {"member": "Mg", "note": "Its own record lists a doubt, and the adatom is only metastable on the surface. A rearranged structure has an adsorption energy of -3.83 eV in r²SCAN+rVV10.", "r²SCAN+rVV10": -3.709, "rev-vdW-DF2": -3.333, "PBEsol": -3.945, "HSE06+D3(BJ)": -3.661}, {"member": "Al", "note": "Its own record lists a doubt.", "r²SCAN+rVV10": -5.184, "rev-vdW-DF2": -4.49, "PBEsol": -4.875, "HSE06+D3(BJ)": -5.096}, {"member": "Si", "note": "Its own record lists a doubt, and the adatom is only metastable on the surface. A rearranged structure has an adsorption energy of -5.54 eV in r²SCAN+rVV10.", "r²SCAN+rVV10": -4.856, "rev-vdW-DF2": -4.83, "PBEsol": -5.076, "HSE06+D3(BJ)": -4.926}, {"member": "P", "note": "Its own record lists a doubt.", "r²SCAN+rVV10": -3.934, "rev-vdW-DF2": -4.113, "PBEsol": -4.524, "HSE06+D3(BJ)": -4.153}, {"member": "S", "note": "Its own record lists a doubt, and the adatom is only metastable on the surface. A rearranged structure has an adsorption energy of -4.30 eV in r²SCAN+rVV10.", "r²SCAN+rVV10": -3.749, "rev-vdW-DF2": -3.852, "PBEsol": -4.149, "HSE06+D3(BJ)": -3.867}, {"member": "Cl", "note": "Its own record lists a doubt, and the adatom is only metastable on the surface. A rearranged structure has an adsorption energy of -3.53 eV in r²SCAN+rVV10.", "r²SCAN+rVV10": -3.3, "rev-vdW-DF2": -3.224, "PBEsol": -3.291, "HSE06+D3(BJ)": -3.167}, {"member": "Ti", "note": "Its own record lists a doubt, and the adatom is only metastable on the surface.", "r²SCAN+rVV10": -6.997, "rev-vdW-DF2": -7.486, "PBEsol": -8.036, "HSE06+D3(BJ)": -6.745}, {"member": "V", "note": "Its own record lists a doubt, and the adatom is only metastable on the surface. A rearranged structure has an adsorption energy of -6.66 eV in r²SCAN+rVV10.", "r²SCAN+rVV10": -6.063, "rev-vdW-DF2": -6.12, "PBEsol": -6.498, "HSE06+D3(BJ)": -5.903}, {"member": "Cr", "note": "Its own record lists a doubt, and the adatom is only metastable on the surface. A rearranged structure has an adsorption energy of -4.25 eV in r²SCAN+rVV10.", "r²SCAN+rVV10": -4.044, "rev-vdW-DF2": -4.099, "PBEsol": -4.418, "HSE06+D3(BJ)": -3.798}, {"member": "Mn", "note": "Its own record lists a doubt.", "r²SCAN+rVV10": -4.49, "rev-vdW-DF2": -4.255, "PBEsol": -4.788, "HSE06+D3(BJ)": -4.155}, {"member": "Fe", "r²SCAN+rVV10": -4.831, "rev-vdW-DF2": -4.609, "PBEsol": -5.148, "HSE06+D3(BJ)": -4.364}, {"member": "Co", "note": "Its own record lists a doubt, and the adatom is only metastable on the surface.", "r²SCAN+rVV10": -4.592, "rev-vdW-DF2": -4.527, "PBEsol": -5.119, "HSE06+D3(BJ)": -4.002}, {"member": "Ni", "note": "Its own record lists a doubt.", "r²SCAN+rVV10": -4.461, "rev-vdW-DF2": -4.534, "PBEsol": -5.119, "HSE06+D3(BJ)": -3.96}, {"member": "Cu", "r²SCAN+rVV10": -3.677, "rev-vdW-DF2": -3.116, "PBEsol": -3.603, "HSE06+D3(BJ)": -3.214}, {"member": "Zn", "note": "Its own record lists a doubt, and the adatom is only metastable on the surface.", "r²SCAN+rVV10": -1.887, "rev-vdW-DF2": -1.4, "PBEsol": -2.112, "HSE06+D3(BJ)": -1.744}, {"member": "Ga", "note": "Its own record lists a doubt, and the adatom is only metastable on the surface. A rearranged structure has an adsorption energy of -3.51 eV in r²SCAN+rVV10.", "r²SCAN+rVV10": -3.165, "rev-vdW-DF2": -2.946, "PBEsol": -3.093, "HSE06+D3(BJ)": -3.194}, {"member": "Ge", "note": "Its own record lists a doubt, and the adatom is only metastable on the surface. A rearranged structure has an adsorption energy of -4.32 eV in r²SCAN+rVV10.", "r²SCAN+rVV10": -4.138, "rev-vdW-DF2": -4.134, "PBEsol": -4.457, "HSE06+D3(BJ)": -4.114}, {"member": "Y", "note": "Its own record lists a doubt, and the adatom is only metastable on the surface.", "r²SCAN+rVV10": -7.765, "rev-vdW-DF2": -7.026, "PBEsol": -7.523}, {"member": "Zr", "note": "Its own record lists a doubt.", "r²SCAN+rVV10": -8.28, "rev-vdW-DF2": -8.664, "PBEsol": -9.186, "HSE06+D3(BJ)": -8.754}, {"member": "Nb", "note": "Its own record lists a doubt.", "r²SCAN+rVV10": -7.389, "rev-vdW-DF2": -7.657, "PBEsol": -8.274, "HSE06+D3(BJ)": -7.434}, {"member": "Mo", "note": "Its own record lists a doubt.", "r²SCAN+rVV10": -5.211, "rev-vdW-DF2": -5.908, "PBEsol": -6.288, "HSE06+D3(BJ)": -5.384}, {"member": "Ru", "note": "Its own record lists a doubt.", "r²SCAN+rVV10": -5.319, "rev-vdW-DF2": -5.574, "PBEsol": -6.132, "HSE06+D3(BJ)": -5.102}, {"member": "Rh", "r²SCAN+rVV10": -5.043, "rev-vdW-DF2": -5.333, "PBEsol": -5.882, "HSE06+D3(BJ)": -4.616}, {"member": "Pd", "r²SCAN+rVV10": -4.34, "rev-vdW-DF2": -4.049, "PBEsol": -4.519, "HSE06+D3(BJ)": -3.753}, {"member": "Ag", "note": "Its own record lists a doubt.", "r²SCAN+rVV10": -2.507, "rev-vdW-DF2": -2.062, "PBEsol": -2.422, "HSE06+D3(BJ)": -2.288}, {"member": "In", "note": "Its own record lists a doubt, and the adatom is only metastable on the surface.", "r²SCAN+rVV10": -3.097, "rev-vdW-DF2": -2.892, "PBEsol": -2.966, "HSE06+D3(BJ)": -3.075}, {"member": "Sn", "note": "Its own record lists a doubt.", "r²SCAN+rVV10": -4.007, "rev-vdW-DF2": -4.03, "PBEsol": -4.131, "HSE06+D3(BJ)": -4.137}, {"member": "Sb", "r²SCAN+rVV10": -3.072, "rev-vdW-DF2": -3.134, "PBEsol": -3.309, "HSE06+D3(BJ)": -3.244}, {"member": "Hf", "note": "Its own record lists a doubt, and the adatom is only metastable on the surface. A rearranged structure has an adsorption energy of -9.88 eV in r²SCAN+rVV10.", "r²SCAN+rVV10": -8.329, "rev-vdW-DF2": -8.175, "PBEsol": -8.746, "HSE06+D3(BJ)": -8.417}, {"member": "Ta", "r²SCAN+rVV10": -8.739, "rev-vdW-DF2": -8.706, "PBEsol": -9.403, "HSE06+D3(BJ)": -8.812}, {"member": "Re", "note": "Its own record lists a doubt, and the adatom is only metastable on the surface. A rearranged structure has an adsorption energy of -6.40 eV in r²SCAN+rVV10.", "r²SCAN+rVV10": -5.849, "rev-vdW-DF2": -5.942, "PBEsol": -6.61, "HSE06+D3(BJ)": -5.54}, {"member": "Os", "r²SCAN+rVV10": -6.032, "rev-vdW-DF2": -6.124, "PBEsol": -6.798, "HSE06+D3(BJ)": -5.921}, {"member": "Ir", "r²SCAN+rVV10": -6.008, "rev-vdW-DF2": -6.217, "PBEsol": -6.865, "HSE06+D3(BJ)": -5.781}, {"member": "Pt", "r²SCAN+rVV10": -5.592, "rev-vdW-DF2": -5.533, "PBEsol": -6.091, "HSE06+D3(BJ)": -5.28}, {"member": "Au", "r²SCAN+rVV10": -2.783, "rev-vdW-DF2": -2.476, "PBEsol": -2.853, "HSE06+D3(BJ)": -2.504}, {"member": "Pb", "note": "Its own record lists a doubt, and the adatom is only metastable on the surface. A rearranged structure has an adsorption energy of -4.23 eV in r²SCAN+rVV10.", "r²SCAN+rVV10": -3.856, "rev-vdW-DF2": -3.908, "PBEsol": -3.979, "HSE06+D3(BJ)": -4.033}], "agreement": {"margin": 0.02, "all methods": {"on_each_member's_sign": {"agree": 42, "disagree": 0}, "on_each_pair's_order": {"agree": 781, "disagree": 67, "too_close_to_tell": 13}}, "rev-vdW-DF2 against r²SCAN+rVV10": {"on_each_member's_sign": {"agree": 42, "disagree": 0}, "on_each_pair's_order": {"agree": 818, "disagree": 34, "too_close_to_tell": 9}, "mean_difference": 0.0241, "mean_absolute_difference_as_percent_of_the_mean_size": 5.1, "mean_absolute_difference_in_changes_between_members_as_percent_of_their_mean_size": 19.0}, "PBEsol against r²SCAN+rVV10": {"on_each_member's_sign": {"agree": 42, "disagree": 0}, "on_each_pair's_order": {"agree": 817, "disagree": 35, "too_close_to_tell": 9}, "mean_difference": -0.388, "mean_absolute_difference_as_percent_of_the_mean_size": 9.3, "mean_absolute_difference_in_changes_between_members_as_percent_of_their_mean_size": 23.6}, "HSE06+D3(BJ) against r²SCAN+rVV10": {"on_each_member's_sign": {"agree": 41, "disagree": 0}, "on_each_pair's_order": {"agree": 776, "disagree": 36, "too_close_to_tell": 8}, "mean_difference": 0.111, "mean_absolute_difference_as_percent_of_the_mean_size": 4.3, "mean_absolute_difference_in_changes_between_members_as_percent_of_their_mean_size": 14.6}}}]}